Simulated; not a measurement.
{"formula": "Sr2P7Br", "space_group": "P2_13", "property": "Bader charges", "method": {"name": "r²SCAN, with Bader's analysis of the density", "program": "our DFT code", "known_error": "In our tests on over 100 crystals, our DFT code's and VASP's mean charges of an element differed by 0.01 e in the median, and by about 0.3 e at most, in perchlorates, where our DFT code's match a calculation with all the electrons."}, "notes": ["Sites are numbered by element in the order of the structure's list, and are given only where an element's atoms differ by 0.05 e or more.", "A Bader charge is not an oxidation state: in a salt it's usually smaller, and in an alloy it also counts how the atoms share the space.", "Our own script averages the atoms' charges, and gives any maximum of the density on a bond between two like atoms of a non-metal or metalloid to those atoms.", "The remaining notes are on the crystal's structure and ground state.", "The gap in r²SCAN is typically 20 to 30% too narrow, by our tests."], "structure": {"cell": {"a": 9.892}, "sites": [["Sr", "4a", 0.087, 0.087, 0.087], ["Sr", "4a", 0.3516, 0.3516, 0.3516], ["P", "4a", 0.5356, 0.5356, 0.5356], ["P", "12b", 0.0572, 0.3819, 0.2175], ["P", "12b", 0.1119, 0.77, 0.2021], ["Br", "4a", 0.9039, 0.9039, 0.9039]], "relaxed_in": "r²SCAN", "starting_structure": "a calculated one from the Materials Project"}, "values": {"mean_charges_e": {"Sr": 1.55, "P": -0.33, "Br": -0.79}, "charges_of_unlike_sites_e": {"Sr1": 1.49, "Sr2": 1.6, "P1": -0.16, "P2": -0.51, "P3": -0.2}, "mean_basin_volumes_Å3": {"Sr": 19.6, "P": 23.6, "Br": 37.4}}, "ground_state": {"method": "r²SCAN", "program": "our DFT code", "energy_above_hull_meV_per_atom": 0, "magnetic_order": "none"}, "run_times": {"this_property": ["Our DFT code, r²SCAN single point with Bader charges (40 atoms, 54 k-points): 24 s on 16 vCPUs (AMD EPYC)."]}}